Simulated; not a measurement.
{"formula": "SrNiAs", "space_group": "P6_3/mmc", "property": "relaxed structure and formation energy", "method": {"name": "r²SCAN", "program": "dft", "known_error": "On magnetic metals in our tests, it missed measured formation enthalpies by 0.08 eV per atom and volumes by 2% on average. Its competing phases and elements may have used any of our builds. Put on one zero, their energies agreed within 0.13 meV per atom in nine of ten, but about one magnetic run in fifty ended in another state."}, "notes": ["A learned potential took the relaxation's first steps, and DFT finished it. No distortion of lower symmetry was looked for, except any that an order of spins or orbitals brings, so the crystal may be unstable against one.", "The hull is built from a list of measured and predicted phases of these elements, in the same method. Most of those were relaxed by a learned potential and then loosely by DFT, which in a few left the potential's cell as it was.", "In our tests the cohesive energies of 22 transition metals missed by 0.4 eV per atom on average, and a compound carries its elements' errors in proportion.", "The states at the Fermi level are averaged over about 0.1 eV.", "Our list of phases has no other structure of this formula, so none was compared."], "caution": "Some of these results are doubtful; see the notes after them.", "structure": {"cell": {"a": 4.062, "c": 9.042}, "sites": [["Sr", "2a", 0, 0, 0], ["Ni", "2c", "1/3", "2/3", 0.25], ["As", "2d", "1/3", "2/3", 0.75]], "relaxed_in": "r²SCAN", "before_relaxation": {"source": "a calculated one from the Open Quantum Materials Database", "space_group": "P6_3/mmc", "cell": {"a": 4.085, "c": 9.061}, "sites": [["Sr", "2a", 0, 0, 0], ["Ni", "2c", "1/3", "2/3", 0.25], ["As", "2d", "1/3", "2/3", 0.75]]}}, "values": {"formation_energy_eV_per_atom": -0.875, "energy_above_hull_meV_per_atom": 10, "cohesive_energy_eV_per_atom": 3.98, "band_gap_eV": 0.0, "states_at_fermi_level_per_eV_per_atom": 0.69, "unenhanced_sommerfeld_coefficient_mJ_per_K2_per_mol_of_atoms": 1.64, "density_g_per_cm3": 5.69, "volume_Å3_per_atom": 21.53, "magnetic_order": "ferromagnetic", "kind_of_order_is_decided_in_this_method": false, "net_moment_μB_per_formula_unit": 0.23, "dimensions_of_bonding": 3, "is_polar": false, "nearest_neighbours_Å": {"Ni–As": 2.35, "Sr–Ni": 3.26}, "neighbours": {"Sr": "6 Ni at 3.26 Å and 6 As at 3.26 Å [SrAs₆ octahedron, angles 77 to 103°]", "Ni": "3 As at 2.35 Å and 6 Sr at 3.26 Å [NiAs₃ trigonal plane]", "As": "3 Ni at 2.35 Å and 6 Sr at 3.26 Å [AsNi₃Sr₆ tricapped trigonal prism]"}, "lowest_mixture_of_other_formulas": [{"formula": "Sr4As3", "space_group": "Pbam", "share_of_atoms": 0.518, "formation_energy_eV_per_atom": -1.353, "structure_is_from": "the Materials Project"}, {"formula": "SrNi5As3", "space_group": "Cmcm", "share_of_atoms": 0.333, "formation_energy_eV_per_atom": -0.551, "structure_is_from": "the Materials Project"}, {"formula": "Ni", "share_of_atoms": 0.148}], "energy_above_that_mixture_meV_per_atom": 10}, "notes_on_the_results": {"notes": ["Through its 6 As, Sr shares faces with 2 Sr, edges with 6 Sr and 6 Ni, and corners with 12 Sr (Sr–As–Sr 138°) and 6 Ni. Through its 3 As, Ni shares edges with 6 Sr, and corners with 6 Sr and 6 Ni (Ni–As–Ni 120°).", "The formation energy is relative to fcc Sr (ferromagnetic in r²SCAN, unlike the real metal; the moments lower that metal by about 8 meV per Sr atom), ferromagnetic fcc Ni and black As (not its usual form).", "The relaxed crystal is itself among the listed phases, one built by analogy with a form of SrPdAs.", "The magnetic order is undecided, since the lowest states are too close to rank with confidence. DFT often gives a metal weak moments that the real one lacks, so this one's may not be real."]}, "run_times": {"relaxation_and_ground_state": ["The learned potential PET-OMat, first guess at the structure, which DFT may not use (6 atoms): 11 s on 4 vCPUs (AMD EPYC).", "r²SCAN single point, 7 runs: from 6 s (6 atoms, 324 k-points, light settings) to 18 s (6 atoms, 864 k-points, spin-polarised) on 4 vCPUs (AMD EPYC), summing to 78 s.", "r²SCAN single point, 4 runs (12 atoms, spin-polarised): from 10 s to 15 s (both of those: 200 k-points, light settings) on 16 vCPUs (AMD EPYC), summing to 48 s.", "r²SCAN relaxation (6 atoms, 324 k-points, spin-polarised, 5 steps): 21 s on 4 vCPUs (AMD EPYC).", "r²SCAN relaxation, 2 runs (spin-polarised, 4 steps): 12 s (6 atoms, 864 k-points) and 18 s (12 atoms, 432 k-points) on 16 vCPUs (AMD EPYC).", "r²SCAN single point with band energies (6 atoms, 864 k-points, bands at 158 k-points, spin-polarised): 15 s on 16 vCPUs (AMD EPYC).", "Together these used 32 vCPU-minutes."]}}